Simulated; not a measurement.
{"formula": "MgMnSnO4", "space_group": "Imma", "property": "band gap and magnetic moments under pressure", "method": {"name": "r²SCAN+U (U = 1.7 eV on Mn), from cells of slightly less and more volume with the shape and atoms relaxed, at 0 K", "program": "dft", "known_error": "In our tests of r²SCAN on nine mostly stiff crystals without moments, the gap's dE/d ln V was on average 1.0 eV from the measured one and its dE/dP 7 meV per GPa, though a soft crystal's error per GPa can be many times that, and those tests say nothing of a magnet's slopes."}, "notes": ["The slopes leave out spin–orbit coupling, which can change them.", "The remaining notes are on the crystal's structure and ground state.", "In our tests on oxides of divalent Mn or Ni, the gap in r²SCAN with a U was mostly too narrow, by up to 1.8 eV.", "r²SCAN+U can choose the wrong magnetic order, or give one to a crystal that really has none."], "values": {"gap_slope_with_pressure_meV_per_GPa": 12.8, "gap_slope_with_log_volume_eV": -1.85, "least_direct_gap_slope_with_log_volume_eV": -1.94, "log_moment_slope_with_log_volume": 0.03, "hydrostatic_bulk_modulus_GPa": 144}, "structure": {"cell": {"a": 6.129, "b": 6.282, "c": 8.732}, "sites": [["Mg", "4c", 0.25, 0.25, 0.25], ["Mn", "4e", 0, 0.25, 0.6386], ["Sn", "4a", 0, 0, 0], ["O", "8h", 0, 0.0236, 0.2323], ["O", "8i", 0.2277, 0.25, 0.0063]], "relaxed_in": "r²SCAN+U (U = 1.7 eV on Mn)", "starting_structure": "a guess, made by putting other elements into another crystal's structure, and relaxing or resizing it with learned potentials"}, "ground_state": {"method": "r²SCAN+U", "program": "dft", "energy_above_hull_meV_per_atom": 0, "band_gap_eV": 1.99, "band_gap_with_spin_orbit_eV": 1.99, "magnetic_order": "antiferromagnetic"}, "notes_on_the_results": {"notes": ["With 2% less and more volume (steps of 0.02 in ln V), and the shape and atoms relaxed, in the same magnetic order, the pressure changes by +3.01 and −2.76 GPa, which is a bulk modulus of 144 GPa. Each 1% of volume changes a by 0.41%, b by 0.25% and c by 0.35%.", "The r²SCAN+U gap changes by +38 meV when squeezed and by −36 meV when stretched, so dE/d ln V is −1.85 eV and dE/dP is 12.8 meV per GPa.", "The least direct gap changes by +39 meV when squeezed and by −38 meV when stretched, so its dE/d ln V is −1.94 eV and its dE/dP is 13.4 meV per GPa.", "The integral of the spin density's size, which is 0.71 μB per atom, changes by −0.06% when squeezed and by +0.06% when stretched, so d ln m/d ln V is 0.03."]}, "run_times": {"this_property": ["r²SCAN+U relaxation in a fixed cell, 6 runs (14 atoms, 6×6×6 k-mesh, spin-polarised): from 18 s to 32 s (both of those: 4 steps) on 16 vCPUs (AMD EPYC), summing to 2.5 min.", "r²SCAN+U single point with band energies, 3 runs (14 atoms, 6×6×6 k-mesh, spin-polarised): from 13 s (bands at 57 k-points) to 31 s (bands at 56 k-points) on 16 vCPUs (AMD EPYC), summing to 61 s.", "Together these used 55 vCPU-minutes."]}}